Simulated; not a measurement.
{"formula": "Pt5Se4", "space_group": "P2_1/c", "property": "relaxed structure and ground state", "method": {"name": "SCAN", "program": "VASP 6.6.1", "in_general": "The crystal is relaxed with density functional theory in VASP, a plane-wave PAW code, using SCAN, a meta-GGA functional, with spin. DFT starts from a learned potential's guess (PET-MAD or PET-OMat) where that lies near the starting structure, and from the starting structure too where the guess goes far. A few collinear magnetic orders are tried wherever a moment survives, and the relaxation keeps the starting symmetry unless such an order lowers it. All this is at 0 K, for perfectly ordered crystals, without zero-point energy, spin–orbit coupling, a Hubbard U or long-range dispersion forces. VASP gives the energies, forces and stresses, and our own optimiser moves the atoms and the cell, with the stress corrected for the finite cutoff."}, "values": {"volume_Å3_per_atom": 18.35, "density_g_per_cm3": 12.98, "formation_energy_eV_per_atom": -0.444, "band_gap_eV": 0.0, "magnetic_order": "none"}, "structure": {"cell": {"a": 6.534, "b": 4.639, "c": 11.116, "beta": 101.32}, "sites": [["Pt", "2a", 0, 0, 0], ["Pt", "4e", 0.2219, 0.1622, 0.6716], ["Pt", "4e", 0.3321, 0.6672, 0.0025], ["Se", "4e", 0.0896, 0.1353, 0.3615], ["Se", "4e", 0.4854, 0.5386, 0.3556]], "relaxed_in": "SCAN", "starting_structure": "a measured one from the Crystallography Open Database", "before_relaxation": {"space_group": "P2_1/c", "cell": {"a": 6.577, "b": 4.61, "c": 11.122, "beta": 101.59}, "sites": [["Pt", "2a", 0, 0, 0], ["Pt", "4e", 0.223, 0.163, 0.674], ["Pt", "4e", 0.331, 0.67, 0.003], ["Se", "4e", 0.089, 0.132, 0.364], ["Se", "4e", 0.491, 0.532, 0.359]]}}, "measured": ["Measured at an unlisted temperature: a = 6.577 Å, b = 4.610 Å, c = 11.122 Å and β = 101.59° (Matković and Schubert, Journal of the Less Common Metals, 1977; COD 9012387). The relaxed volume is the same. In the measured cell, the relaxed fractional coordinates put every atom within 0.06 Å of its measured place."], "notes_on_the_results": {"notes": ["Relaxed Pt₅Se₄: space group P2_1/c, 18 atoms in the primitive cell, 18.35 Å³ per atom, 12.98 g/cm³", "Neighbours: Pt1 has 2 Se at 2.43 Å and 4 Pt (2 at 2.66 and 2 at 2.67 Å). Pt2 has 4 Se (2 at 2.43, 1 at 2.58 and 1 at 2.61 Å) and 2 Pt at 2.63 and 2.67 Å [PtSe₄, with angles of 76 to 164°; 1 more Se at 3.39 Å]. Pt3 has 3 Se (1 at 2.44 and 2 at 2.48 Å) and 3 Pt (1 at 2.63, 1 at 2.66 and 1 at 2.70 Å). Se1 has 4 Pt (2 at 2.43, 1 at 2.44 and 1 at 2.61 Å). Se2 has 4 Pt (1 at 2.43, 2 at 2.48 and 1 at 2.58 Å).", "Formation energy: −0.444 eV per atom, from fcc Pt (space group Fm-3m, ferromagnetic in SCAN, unlike the real metal) and trigonal Se (space group P3_121).", "Magnetism: no moments. No lower state came from starting with parallel spins.", "Band gap (SCAN): none, as the valence and conduction bands overlap, by at least 0.68 eV. The density of states at the Fermi level, averaged over about 0.1 eV, is 0.29 per eV per atom."]}, "run_times": {"this_calculation": ["VASP, SCAN single point (18 atoms, 18 k-points, spin-polarised, light settings): 9.2 min on 4 vCPUs (AMD EPYC).", "VASP, SCAN single point, 3 runs (18 atoms): from 2.1 min (80 k-points, light settings) to 8.7 min (80 k-points, spin-polarised, light settings) on 16 vCPUs (AMD EPYC), summing to 16 min.", "The learned potential PET-OMat, finite-difference Hessian to precondition DFT's relaxation, 2 runs (18 atoms): 10 s each on 4 vCPUs (AMD EPYC).", "VASP, SCAN relaxation (18 atoms, 72 k-points, 4 steps): 7.2 min on 16 vCPUs (AMD EPYC).", "VASP, SCAN relaxation (18 atoms, 150 k-points, 4 steps): 8.5 min on 32 vCPUs (Intel Xeon).", "VASP, SCAN single point with band energies (18 atoms, 144 k-points, bands at 588 k-points): 77 min on 16 vCPUs (AMD EPYC).", "Together these used 32 vCPU-hours."]}}